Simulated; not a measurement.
{"series": "Light impurities in β-W, at vacancies", "what_changes": "the guest", "about": "These values are gathered from the members' own records, and the series may have further members that aren't given here. A pair of members is compared in the methods that have both. The methods disagree on it if two put it in opposite orders, each by more than any stated margin, and it's otherwise too close to tell if one is within that margin. Signs are counted likewise. A percentage is null where the mean size is within the margin. Agreement between methods doesn't show that they're right.", "quantities": [{"quantity": "the static solution energy from the guest's element, with the removed atom going to its own pure element, in eV", "methods_and_checks": [{"for": ["H"], "about": "Calculated in VASP, in an ideal crystal, at r²SCAN's structures, which began from learned potentials' searches. The other methods are single points. A check against measurements of hydrogen in metals met our marks for the heats of solution, solubilities and vacancies' binding or dissociation energies."}, {"for": ["He"], "about": "Calculated in VASP, in an ideal crystal, at r²SCAN's structures, which began from learned potentials' searches. The other methods are single points. A check against measurements of helium in metals had too few cases for a verdict."}, {"for": ["B", "C", "N", "O"], "about": "Calculated in VASP, in an ideal crystal, at r²SCAN's structures, which began from learned potentials' searches. The other methods are single points. A check against measurements of B, C, N or O in metals missed our marks for the heats of solution."}, {"for": ["F", "P", "S", "Cl", "Ar", "Br", "I"], "about": "Calculated in VASP, in an ideal crystal, at r²SCAN's structures, which began from learned potentials' searches. The other methods are single points. We found no sound measurement for this sort of guest and host, so these values are unchecked."}], "members": [{"member": "H", "note": "The guest's element is taken as H₂ gas. W has 2 kinds of site, and its lowest vacancy found is on the Wyckoff site 6c with or without the guest.", "r²SCAN": 3.39, "r²SCAN+rVV10": 3.48, "PBEsol": 3.25, "RPBE": 3.31}, {"member": "He", "note": "The guest's element is taken as He gas. W has 2 kinds of site, and its lowest vacancy found is on the Wyckoff site 6c with or without the guest.", "r²SCAN": 5.56, "r²SCAN+rVV10": 5.66, "PBEsol": 5.47, "RPBE": 5.4}, {"member": "B", "note": "The guest's element is taken as α-rhombohedral B. W has 2 kinds of site, and its lowest vacancy found is on the Wyckoff site 6c with or without the guest.", "r²SCAN": 2.5, "r²SCAN+rVV10": 2.55, "PBEsol": 2.35, "RPBE": 2.29}, {"member": "C", "note": "The guest's element is taken as diamond, which is not its standard state. W has 2 kinds of site, and its lowest vacancy found is on the Wyckoff site 6c with or without the guest.", "r²SCAN": 3.89, "r²SCAN+rVV10": 3.96, "PBEsol": 3.72, "RPBE": 3.59}, {"member": "N", "note": "The guest's element is taken as N₂ gas. W has 2 kinds of site, and its lowest vacancy found is on the Wyckoff site 6c with or without the guest.", "r²SCAN": 3.3, "r²SCAN+rVV10": 3.25, "PBEsol": 2.97, "RPBE": 3.45}, {"member": "O", "note": "The guest's element is taken as O₂ gas. W has 2 kinds of site, and its lowest vacancy found is on the Wyckoff site 6c with or without the guest.", "r²SCAN": 1.69, "r²SCAN+rVV10": 1.68, "PBEsol": 1.58, "RPBE": 1.95}, {"member": "F", "note": "The guest's element is taken as F₂ gas. W has 2 kinds of site, and its lowest vacancy found is on the Wyckoff site 6c with or without the guest.", "r²SCAN": 2.43, "r²SCAN+rVV10": 2.45, "PBEsol": 2.54, "RPBE": 2.7}, {"member": "P", "note": "The guest's element is taken as P₂ gas, which is not its standard state. W has 2 kinds of site, and its lowest vacancy found is on the Wyckoff site 6c with or without the guest.", "r²SCAN": 0.08, "r²SCAN+rVV10": -0.1, "PBEsol": -0.45, "RPBE": 0.28}, {"member": "S", "note": "The guest's element is taken as S₂ gas, which is not its standard state. W has 2 kinds of site, and its lowest vacancy found is on the Wyckoff site 6c with or without the guest.", "r²SCAN": 1.55, "r²SCAN+rVV10": 1.36, "PBEsol": 0.89, "RPBE": 1.67}, {"member": "Cl", "note": "The guest's element is taken as Cl₂ gas. W has 2 kinds of site, and its lowest vacancy found is on the Wyckoff site 6c with or without the guest.", "r²SCAN": 4.56, "r²SCAN+rVV10": 4.39, "PBEsol": 4.0, "RPBE": 4.71}, {"member": "Ar", "note": "The guest's element is taken as Ar gas. W has 2 kinds of site, and its lowest vacancy found is on the Wyckoff site 6c with or without the guest.", "r²SCAN": 10.56, "r²SCAN+rVV10": 10.43, "PBEsol": 9.81, "RPBE": 10.47}, {"member": "Br", "note": "The guest's element is taken as Br₂ gas, which is not its standard state. W has 2 kinds of site, and its lowest vacancy found is on the Wyckoff site 6c with or without the guest.", "r²SCAN": 5.14, "r²SCAN+rVV10": 4.95, "PBEsol": 4.37, "RPBE": 5.17}, {"member": "I", "note": "The guest's element is taken as I₂ gas, which is not its standard state. W has 2 kinds of site, and its lowest vacancy found is on the Wyckoff site 6c with or without the guest. Its own record lists a doubt.", "r²SCAN": 5.17, "r²SCAN+rVV10": 4.9, "PBEsol": 4.27, "RPBE": 5.19}], "agreement": {"margin": 0.03, "all methods": {"on_each_member's_sign": {"agree": 12, "disagree": 1}, "on_each_pair's_order": {"agree": 75, "disagree": 2, "too_close_to_tell": 1}}, "r²SCAN+rVV10 against r²SCAN": {"on_each_member's_sign": {"agree": 12, "disagree": 1}, "on_each_pair's_order": {"agree": 77, "disagree": 0, "too_close_to_tell": 1}, "mean_difference": -0.0662, "mean_absolute_difference_as_percent_of_the_mean_size": 3.1, "mean_absolute_difference_in_changes_between_members_as_percent_of_their_mean_size": 5.3}, "PBEsol against r²SCAN": {"on_each_member's_sign": {"agree": 12, "disagree": 1}, "on_each_pair's_order": {"agree": 76, "disagree": 1, "too_close_to_tell": 1}, "mean_difference": -0.388, "mean_absolute_difference_as_percent_of_the_mean_size": 10.6, "mean_absolute_difference_in_changes_between_members_as_percent_of_their_mean_size": 13.5}, "RPBE against r²SCAN": {"on_each_member's_sign": {"agree": 13, "disagree": 0}, "on_each_pair's_order": {"agree": 75, "disagree": 2, "too_close_to_tell": 1}, "mean_difference": 0.0277, "mean_absolute_difference_as_percent_of_the_mean_size": 4.1, "mean_absolute_difference_in_changes_between_members_as_percent_of_their_mean_size": 7.7}}}, {"quantity": "the static binding energy of an interstitial guest to the vacancy, positive where they attract, in eV", "methods_and_checks": [{"for": ["H"], "about": "Calculated in VASP, in an ideal crystal, at r²SCAN's structures, which began from learned potentials' searches. The other methods are single points. A check against measurements of hydrogen in metals met our marks for the heats of solution, solubilities and vacancies' binding or dissociation energies."}, {"for": ["He"], "about": "Calculated in VASP, in an ideal crystal, at r²SCAN's structures, which began from learned potentials' searches. The other methods are single points. A check against measurements of helium in metals had too few cases for a verdict."}, {"for": ["B", "C", "N", "O"], "about": "Calculated in VASP, in an ideal crystal, at r²SCAN's structures, which began from learned potentials' searches. The other methods are single points. A check against measurements of B, C, N or O in metals missed our marks for the heats of solution."}, {"for": ["F", "P", "S", "Cl", "Ar", "Br", "I"], "about": "Calculated in VASP, in an ideal crystal, at r²SCAN's structures, which began from learned potentials' searches. The other methods are single points. We found no sound measurement for this sort of guest and host, so these values are unchecked."}], "members": [{"member": "H", "note": "W has 2 kinds of site, and its lowest vacancy found is on the Wyckoff site 6c with or without the guest.", "r²SCAN": 0.92, "r²SCAN+rVV10": 0.94, "PBEsol": 0.93, "RPBE": 0.87}, {"member": "He", "note": "W has 2 kinds of site, and its lowest vacancy found is on the Wyckoff site 6c with or without the guest.", "r²SCAN": 3.96, "r²SCAN+rVV10": 3.99, "PBEsol": 3.78, "RPBE": 3.93}, {"member": "B", "note": "W has 2 kinds of site, and its lowest vacancy found is on the Wyckoff site 6c with or without the guest.", "r²SCAN": 3.17, "r²SCAN+rVV10": 3.29, "PBEsol": 3.3, "RPBE": 2.98}, {"member": "C", "note": "W has 2 kinds of site, and its lowest vacancy found is on the Wyckoff site 6c with or without the guest.", "r²SCAN": 1.81, "r²SCAN+rVV10": 1.91, "PBEsol": 1.92, "RPBE": 1.7}, {"member": "N", "note": "W has 2 kinds of site, and its lowest vacancy found is on the Wyckoff site 6c with or without the guest.", "r²SCAN": 1.15, "r²SCAN+rVV10": 1.22, "PBEsol": 1.14, "RPBE": 1.06}, {"member": "O", "note": "W has 2 kinds of site, and its lowest vacancy found is on the Wyckoff site 6c with or without the guest.", "r²SCAN": 1.74, "r²SCAN+rVV10": 1.77, "PBEsol": 1.67, "RPBE": 1.68}, {"member": "F", "note": "W has 2 kinds of site, and its lowest vacancy found is on the Wyckoff site 6c with or without the guest.", "r²SCAN": 3.37, "r²SCAN+rVV10": 3.41, "PBEsol": 3.35, "RPBE": 3.35}, {"member": "P", "note": "W has 2 kinds of site, and its lowest vacancy found is on the Wyckoff site 6c with or without the guest.", "r²SCAN": 6.71, "r²SCAN+rVV10": 6.91, "PBEsol": 6.84, "RPBE": 6.28}, {"member": "S", "note": "W has 2 kinds of site, and its lowest vacancy found is on the Wyckoff site 6c with or without the guest.", "r²SCAN": 5.63, "r²SCAN+rVV10": 5.81, "PBEsol": 5.72, "RPBE": 5.27}, {"member": "Cl", "note": "W has 2 kinds of site, and its lowest vacancy found is on the Wyckoff site 6c with or without the guest.", "r²SCAN": 5.57, "r²SCAN+rVV10": 5.71, "PBEsol": 5.53, "RPBE": 5.25}, {"member": "Ar", "note": "W has 2 kinds of site, and its lowest vacancy found is on the Wyckoff site 6c with or without the guest.", "r²SCAN": 7.05, "r²SCAN+rVV10": 7.16, "PBEsol": 6.84, "RPBE": 6.85}, {"member": "Br", "note": "W has 2 kinds of site, and its lowest vacancy found is on the Wyckoff site 6c with or without the guest.", "r²SCAN": 7.85, "r²SCAN+rVV10": 8.05, "PBEsol": 7.89, "RPBE": 7.43}, {"member": "I", "note": "W has 2 kinds of site, and its lowest vacancy found is on the Wyckoff site 6c with or without the guest. Its own record lists a doubt.", "r²SCAN": 10.7, "r²SCAN+rVV10": 10.96, "PBEsol": 10.69, "RPBE": 10.04}], "agreement": {"margin": 0.03, "all methods": {"on_each_member's_sign": {"agree": 13, "disagree": 0}, "on_each_pair's_order": {"agree": 75, "disagree": 0, "too_close_to_tell": 3}}, "r²SCAN+rVV10 against r²SCAN": {"on_each_member's_sign": {"agree": 13, "disagree": 0}, "on_each_pair's_order": {"agree": 78, "disagree": 0}, "mean_difference": 0.115, "mean_absolute_difference_as_percent_of_the_mean_size": 2.5, "mean_absolute_difference_in_changes_between_members_as_percent_of_their_mean_size": 2.6}, "PBEsol against r²SCAN": {"on_each_member's_sign": {"agree": 13, "disagree": 0}, "on_each_pair's_order": {"agree": 77, "disagree": 0, "too_close_to_tell": 1}, "mean_difference": -0.00231, "mean_absolute_difference_as_percent_of_the_mean_size": 1.8, "mean_absolute_difference_in_changes_between_members_as_percent_of_their_mean_size": 3.6}, "RPBE against r²SCAN": {"on_each_member's_sign": {"agree": 13, "disagree": 0}, "on_each_pair's_order": {"agree": 76, "disagree": 0, "too_close_to_tell": 2}, "mean_difference": -0.226, "mean_absolute_difference_as_percent_of_the_mean_size": 4.9, "mean_absolute_difference_in_changes_between_members_as_percent_of_their_mean_size": 6.5}}}]}